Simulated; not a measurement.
{"formula": "Ca3ScMg4", "space_group": "P4/mmm", "property": "magnetic ground state among collinear orders", "method": {"name": "r²SCAN", "program": "dft", "known_error": "On metals with no moment on V to Ni or in an f shell in our tests, it told rightly whether a magnet has a net moment or is an antiferromagnet in 4 of 7, gave moments to 7 of 18 that have no magnetic order, and made weak magnets' moments several times too large. Its competing phases and elements may have used any of our builds. Put on one zero, their energies agreed within 0.13 meV per atom in nine of ten, but about one magnetic run in fifty ended in another state."}, "notes": ["The moments are spins alone, and a site's is that within a sphere whose radius is about 0.4 of its atom's shortest bond."], "caution": "Some of these results are doubtful; see the notes after them.", "values": {"magnetic_order": "ferromagnetic", "kind_of_order_is_decided_in_this_method": false, "net_moment_μB_per_formula_unit": 0.26, "magnetisation_T": 0.013, "site_moments_μB": {"Sc": 0.18}, "spin_polarisation_at_fermi_level_percent": -4, "list_of_orders": [{"order": "parallel spins", "energy_meV_per_magnetic_atom": 0}, {"order": "spins opposed in all of the Sc–Sc pairs at 16.09 Å", "energy_meV_per_magnetic_atom": 0.1}, {"order": "no moments", "energy_meV_per_magnetic_atom": 3.1}]}, "structure": {"cell": {"a": 3.803, "c": 16.088}, "sites": [["Ca", "1a", 0, 0, 0], ["Ca", "2g", 0, 0, 0.2647], ["Sc", "1b", 0, 0, 0.5], ["Mg", "2h", 0.5, 0.5, 0.1316], ["Mg", "2h", 0.5, 0.5, 0.397]], "relaxed_in": "r²SCAN", "starting_structure": "a calculated one from the Alexandria database"}, "ground_state": {"method": "r²SCAN", "program": "dft", "energy_above_hull_meV_per_atom": 44}, "notes_on_the_results": {"notes": ["By their coarse meshes of k-points, the list's energies can be several meV off.", "The polarisation is averaged over about 0.1 eV, and is negative since it favours the minority spin.", "The magnetic order is undecided, since the lowest states are too close to rank with confidence. The values are for one of them. DFT often gives a metal weak moments that the real one lacks, so this one's may not be real.", "No state is clearly lower than this one, of those found from eight collinear starts. The list's distances and energies, per Sc, are from rougher runs with fewer k-points, on the structure relaxed from parallel spins. With the full k-points, and relaxed only where that promised a gain, the best other state lies 0.2 meV per Sc lower. That is so slight that parallel spins are shown by convention."]}}